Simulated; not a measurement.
{"material": "β-AlGaO₃/β-AlIn₀.₂₅Ga₀.₇₅O₃ on β-AlIn₀.₂₅Ga₀.₇₅O₃(−201)", "family": "junctions of β-Ga₂O₃'s alloys", "design": {"substrate": "beta-AlIn0.25Ga0.75O3", "face": "-201", "first": "beta-AlGaO3", "second": "beta-AlIn0.25Ga0.75O3"}, "junction": "β-AlGaO₃/β-AlIn₀.₂₅Ga₀.₇₅O₃ on β-AlIn₀.₂₅Ga₀.₇₅O₃(−201)", "structure": "β-gallia", "substrate": "β-AlIn₀.₂₅Ga₀.₇₅O₃", "face": "(−201)", "method": {"program": "dft", "version": "0.2.0 for most permittivities and relaxations of superlattices", "settings": "PAW at 520 eV. Each layer is relaxed in r²SCAN as a strained bulk crystal. Its band edges are those of a dielectric-dependent hybrid, which is PBE0 with its share of exact exchange set once to the inverse of the layer's electronic permittivity in r²SCAN. r²SCAN adds the shifts from a finer k-mesh and from spin–orbit coupling. The potentials at the atoms of an r²SCAN superlattice line up the two layers, whose middles are held while the interfaces relax, and the barriers are the mean of its two interfaces'."}, "check_against_measurements": {"summary": "The barrier for electrons was compared with 10 measured junctions of β-(Al,Ga)₂O₃ on β-Ga₂O₃ (Bhuiyan et al., 2020, 2021 and 2023; Wakabayashi et al., 2018), each a valence offset from photoemission plus measured gaps, with up to 52% Al, which was rounded to eighths. Its mean error was 0.07 eV in a value and 0.12 eV in a change between two junctions, but nine of the ten come from one laboratory and are uncertain by 0.15 to 0.2 eV, and four are on (100), which isn't offered here since its calculated value depends by up to 0.2 eV on where the alloy's cell is cut. The barrier for holes, on which the type of alignment rests, failed its check, and the face's effect, alloys with In or more Al, other substrates and the gaps are unchecked.", "properties": {"barrier for electrons": {"bar": "met", "least_change_taken_as_resolved": "0.2 eV"}}, "failed": {"barrier for holes": "an error in a change of 0.133 eV, against a bar of 0.06 and 0.125 for predicting no change"}}, "warnings": "An alloy is one small ordered cell, the interfaces are undoped, and the atoms don't vibrate. Whether a layer could be grown, or would relax its strain, separate or take another structure, is untested.", "definitions": "The barrier for electrons is the second layer's conduction edge less the first's, and that for holes is the first's valence edge less the second's. Of the four methods, the last is the result, and the only one that the check against measurements speaks of. The substrate only sets the lattice in the plane. Strain is positive under tension, against a lattice that in an alloy is interpolated linearly between calculated ones.", "barriers_from_the_first_layer_into_the_second_eV": {"r²SCAN": {"electrons": -0.139, "holes": -0.16}, "HSE06": {"electrons": -0.156, "holes": -0.158}, "dielectric-dependent hybrid": {"electrons": -0.177, "holes": -0.174}, "that hybrid with spin–orbit coupling": {"electrons": -0.176, "holes": -0.174}}, "calculated_alignment": "straddling (type I)", "layers": [{"material": "β-AlGaO₃", "is_an_ordered_model_of_an_alloy": true, "strains_along_the_cell_vectors_in_the_plane_percent": [1.79, 1.58], "principal_strains_in_the_plane_percent": [1.58, 1.79], "strain_along_the_growth_percent": -1.24, "mean_bonds_A": {"Al–O": 1.95, "Ga–O in tetrahedra": 1.852}, "electronic_permittivity_r2scan": 3.37, "share_of_exact_exchange": 0.297, "orbitals_of_the_edges_r2scan": {"valence": {"O 2p": 0.983, "Ga 3d": 0.01}, "conduction": {"O 2s": 0.307, "O 2p": 0.056, "Al 3s": 0.211, "Ga 4s": 0.423}}, "gap_eV": {"r²SCAN": 3.771, "HSE06": 4.894, "dielectric-dependent hybrid": 6.119, "that hybrid with spin–orbit coupling": 6.12}, "structure_before_relaxing_A": {"symbols": ["O", "O", "O", "O", "O", "O", "O", "O", "O", "O", "O", "O", "Al", "Al", "Al", "Al", "Ga", "Ga", "Ga", "Ga"], "cell": [[14.720552, 0.0, 0.0], [0.0, 3.021, 0.0], [3.337376, 0.0, 4.567713]], "positions": [[3.270866, 0.0, 0.991194], [10.631142, 1.5105, 0.991194], [13.025884, 0.0, 1.004897], [5.665608, 1.5105, 1.004897], [8.185798, 0.0, 1.210444], [15.546074, 1.5105, 1.210444], [9.872129, 0.0, 3.357269], [2.511854, 1.5105, 3.357269], [5.032044, 0.0, 3.562816], [12.39232, 1.5105, 3.562816], [14.787062, 0.0, 3.576519], [7.426786, 1.5105, 3.576519], [5.025012, 0.0, 0.027406], [12.385288, 1.5105, 0.027406], [13.032916, 0.0, 4.540306], [5.67264, 1.5105, 4.540306], [14.680592, 0.0, 1.758569], [7.320316, 1.5105, 1.758569], [3.377336, 0.0, 2.809143], [10.737612, 1.5105, 2.809143]]}, "structure_after_relaxing_A": {"symbols": ["O", "O", "O", "O", "O", "O", "O", "O", "O", "O", "O", "O", "Al", "Al", "Al", "Al", "Ga", "Ga", "Ga", "Ga"], "cell": [[14.720552, 0.0, 0.0], [0.0, 3.021, 0.0], [3.43827, 0.0, 4.556545]], "positions": [[3.317929, -0.0, 0.969658], [10.678205, 1.5105, 0.969658], [13.039715, -0.0, 0.952361], [5.679439, 1.5105, 0.952361], [8.260911, -0.0, 1.164442], [15.621187, 1.5105, 1.164442], [9.897911, -0.0, 3.392103], [2.537635, 1.5105, 3.392103], [5.119107, -0.0, 3.604184], [12.479383, 1.5105, 3.604184], [14.840893, -0.0, 3.586887], [7.480617, 1.5105, 3.586887], [5.002753, -0.0, 0.014191], [12.363029, 1.5105, 0.014191], [13.156069, -0.0, 4.542354], [5.795793, 1.5105, 4.542354], [14.715289, -0.0, 1.716556], [7.355013, 1.5105, 1.716556], [3.443533, -0.0, 2.839988], [10.803809, 1.5105, 2.839988]]}}, {"material": "β-AlIn₀.₂₅Ga₀.₇₅O₃", "is_an_ordered_model_of_an_alloy": true, "strains_along_the_cell_vectors_in_the_plane_percent": [0.0, 0.0], "principal_strains_in_the_plane_percent": [-0.0, 0.0], "strain_along_the_growth_percent": 0.07, "mean_bonds_A": {"In–O": 2.129, "Al–O": 1.951, "Al–O in tetrahedra": 1.795, "Ga–O in tetrahedra": 1.839}, "electronic_permittivity_r2scan": 3.4, "share_of_exact_exchange": 0.294, "orbitals_of_the_edges_r2scan": {"valence": {"O 2p": 0.98, "Al 3p": 0.007}, "conduction": {"O 2s": 0.286, "O 2p": 0.091, "In 5s": 0.166, "Al 3s": 0.137, "Al 3p": 0.008, "Ga 4s": 0.296, "Ga 4p": 0.012}}, "gap_eV": {"r²SCAN": 3.473, "HSE06": 4.58, "dielectric-dependent hybrid": 5.769, "that hybrid with spin–orbit coupling": 5.769}, "structure_before_relaxing_A": {"symbols": ["O", "O", "O", "O", "O", "O", "O", "O", "O", "O", "O", "O", "In", "Al", "Al", "Al", "Al", "Ga", "Ga", "Ga"], "cell": [[14.720552, 0.0, 0.0], [0.0, 3.021, 0.0], [3.4063, 0.0, 4.653538]], "positions": [[3.285822, 0.0, 1.009818], [10.646098, 1.5105, 1.009818], [13.041047, 0.0, 1.023778], [5.680771, 1.5105, 1.023778], [8.204063, 0.0, 1.233187], [15.564339, 1.5105, 1.233187], [9.922788, 0.0, 3.42035], [2.562512, 1.5105, 3.42035], [5.085805, 0.0, 3.629759], [12.446081, 1.5105, 3.629759], [14.841029, 0.0, 3.64372], [7.480753, 1.5105, 3.64372], [5.025425, 0.0, 0.027921], [12.385701, 1.5105, 0.027921], [13.101426, 0.0, 4.625616], [5.74115, 1.5105, 4.625616], [14.707127, 0.0, 1.791612], [7.346852, 1.5105, 1.791612], [3.419724, 0.0, 2.861926], [10.78, 1.5105, 2.861926]]}, "structure_after_relaxing_A": {"symbols": ["O", "O", "O", "O", "O", "O", "O", "O", "O", "O", "O", "O", "In", "Al", "Al", "Al", "Al", "Ga", "Ga", "Ga"], "cell": [[14.720552, 0.0, 0.0], [0.0, 3.021, 0.0], [3.448173, 0.0, 4.656591]], "positions": [[3.083773, 0.0, 1.041761], [10.750941, 1.5105, 0.931721], [13.069028, 0.0, 0.981753], [5.761605, 1.5105, 1.189765], [8.374576, 0.0, 1.193843], [15.446603, 1.5105, 1.262656], [10.140069, 0.0, 3.344951], [2.496832, 1.5105, 3.457069], [4.967331, 0.0, 3.76311], [12.601926, 1.5105, 3.678362], [14.878855, 0.0, 3.60788], [7.322133, 1.5105, 3.608914], [5.01399, 0.0, -0.01356], [12.395027, 1.5105, -0.010257], [13.257564, 0.0, 4.618507], [5.610166, 1.5105, 4.691031], [14.668768, 0.0, 1.793703], [7.47698, 1.5105, 1.754847], [3.357873, 0.0, 2.889925], [11.013206, 1.5105, 2.779929]]}}], "superlattice": {"thicknesses_A": {"β-AlGaO₃": 13.7, "β-AlIn₀.₂₅Ga₀.₇₅O₃": 14.0}, "atoms_held": [1, 4, 7, 10, 13, 16, 19, 22, 25, 28, 31, 34, 37, 40, 43, 46, 49, 52, 55, 58, 61, 64, 67, 70, 73, 76, 79, 82, 85, 88, 91, 94, 97, 100, 103, 106, 109, 112, 115, 118], "structure_before_relaxing_A": {"symbols": ["O", "O", "O", "O", "O", "O", "O", "O", "O", "O", "O", "O", "O", "O", "O", "O", "O", "O", "O", "O", "O", "O", "O", "O", "O", "O", "O", "O", "O", "O", "O", "O", "O", "O", "O", "O", "Al", "Al", "Al", "Al", "Al", "Al", "Al", "Al", "Al", "Al", "Al", "Al", "Ga", "Ga", "Ga", "Ga", "Ga", "Ga", "Ga", "Ga", "Ga", "Ga", "Ga", "Ga", "O", "O", "O", "O", "O", "O", "O", "O", "O", "O", "O", "O", "O", "O", "O", "O", "O", "O", "O", "O", "O", "O", "O", "O", "O", "O", "O", "O", "O", "O", "O", "O", "O", "O", "O", "O", "In", "In", "In", "Al", "Al", "Al", "Al", "Al", "Al", "Al", "Al", "Al", "Al", "Al", "Al", "Ga", "Ga", "Ga", "Ga", "Ga", "Ga", "Ga", "Ga", "Ga"], "cell": [[14.720552, 0.0, 0.0], [0.0, 3.021, 0.0], [5.938777, 0.0, 27.639408]], "positions": [[3.317929, 0.0, 0.969658], [6.756199, 0.0, 5.526203], [10.194469, 0.0, 10.082748], [10.678205, 1.5105, 0.969658], [14.116475, 1.5105, 5.526203], [2.834193, 1.5105, 10.082748], [13.039715, 0.0, 0.952361], [1.757433, 0.0, 5.508906], [5.195703, 0.0, 10.065451], [5.679439, 1.5105, 0.952361], [9.117709, 1.5105, 5.508906], [12.555979, 1.5105, 10.065451], [8.260911, 0.0, 1.164442], [11.699181, 0.0, 5.720987], [15.137451, 0.0, 10.277532], [0.900635, 1.5105, 1.164442], [4.338905, 1.5105, 5.720987], [7.777175, 1.5105, 10.277532], [9.897911, 0.0, 3.392103], [13.336181, 0.0, 7.948648], [16.774451, 0.0, 12.505193], [2.537635, 1.5105, 3.392103], [5.975905, 1.5105, 7.948648], [9.414175, 1.5105, 12.505193], [5.119107, 0.0, 3.604184], [8.557377, 0.0, 8.160729], [11.995647, 0.0, 12.717274], [12.479383, 1.5105, 3.604184], [15.917653, 1.5105, 8.160729], [4.635371, 1.5105, 12.717274], [14.840893, 0.0, 3.586887], [3.558611, 0.0, 8.143432], [6.996881, 0.0, 12.699977], [7.480617, 1.5105, 3.586887], [10.918887, 1.5105, 8.143432], [14.357157, 1.5105, 12.699977], [5.002753, 0.0, 0.014191], [8.441023, 0.0, 4.570736], [11.879293, 0.0, 9.127281], [12.363029, 1.5105, 0.014191], [1.080747, 1.5105, 4.570736], [4.519017, 1.5105, 9.127281], [13.156069, 0.0, 4.542354], [16.594339, 0.0, 9.098899], [5.312057, 0.0, 13.655444], [5.795793, 1.5105, 4.542354], [9.234063, 1.5105, 9.098899], [12.672333, 1.5105, 13.655444], [14.715289, 0.0, 1.716556], [3.433007, 0.0, 6.273101], [6.871277, 0.0, 10.829646], [7.355013, 1.5105, 1.716556], [10.793283, 1.5105, 6.273101], [14.231553, 1.5105, 10.829646], [3.443533, 0.0, 2.839988], [6.881803, 0.0, 7.396533], [10.320073, 0.0, 11.953078], [10.803809, 1.5105, 2.839988], [14.242079, 1.5105, 7.396533], [2.959797, 1.5105, 11.953078], [13.398583, 0.0, 14.711396], [16.846756, 0.0, 19.367987], [5.574377, 0.0, 24.024578], [6.345199, 1.5105, 14.601356], [9.793372, 1.5105, 19.257947], [13.241545, 1.5105, 23.914538], [8.663286, 0.0, 14.651388], [12.111459, 0.0, 19.307979], [15.559632, 0.0, 23.96457], [16.076415, 1.5105, 14.8594], [4.804036, 1.5105, 19.515991], [8.252209, 1.5105, 24.172582], [3.968834, 0.0, 14.863478], [7.417007, 0.0, 19.520069], [10.86518, 0.0, 24.17666], [11.040861, 1.5105, 14.932291], [14.489034, 1.5105, 19.588882], [17.937207, 1.5105, 24.245473], [5.734327, 0.0, 17.014586], [9.1825, 0.0, 21.671177], [12.630673, 0.0, 26.327768], [12.811642, 1.5105, 17.126704], [16.259815, 1.5105, 21.783295], [19.707988, 1.5105, 26.439886], [15.282141, 0.0, 17.432745], [18.730314, 0.0, 22.089336], [7.457935, 0.0, 26.745927], [8.196184, 1.5105, 17.347997], [11.644357, 1.5105, 22.004588], [15.09253, 1.5105, 26.661179], [10.473113, 0.0, 17.277515], [13.921286, 0.0, 21.934106], [17.369459, 0.0, 26.590697], [17.636943, 1.5105, 17.278549], [6.364564, 1.5105, 21.93514], [9.812737, 1.5105, 26.591731], [15.3288, 0.0, 13.656075], [4.056421, 0.0, 18.312666], [7.504594, 0.0, 22.969257], [7.989285, 1.5105, 13.659378], [11.437458, 1.5105, 18.315969], [14.885631, 1.5105, 22.97256], [8.851822, 0.0, 18.288142], [12.299995, 0.0, 22.944733], [15.748168, 0.0, 27.601324], [15.924976, 1.5105, 18.360666], [19.373149, 1.5105, 23.017257], [2.161993, 1.5105, 0.03444], [10.263026, 0.0, 15.463338], [13.711199, 0.0, 20.119929], [17.159372, 0.0, 24.77652], [17.79179, 1.5105, 15.424482], [6.519411, 1.5105, 20.081073], [9.967584, 1.5105, 24.737664], [13.672683, 0.0, 16.55956], [17.120856, 0.0, 21.216151], [5.848477, 0.0, 25.872742], [6.607464, 1.5105, 16.449564], [10.055637, 1.5105, 21.106155], [13.50381, 1.5105, 25.762746]]}, "structure_after_relaxing_A": {"symbols": ["O", "O", "O", "O", "O", "O", "O", "O", "O", "O", "O", "O", "O", "O", "O", "O", "O", "O", "O", "O", "O", "O", "O", "O", "O", "O", "O", "O", "O", "O", "O", "O", "O", "O", "O", "O", "Al", "Al", "Al", "Al", "Al", "Al", "Al", "Al", "Al", "Al", "Al", "Al", "Ga", "Ga", "Ga", "Ga", "Ga", "Ga", "Ga", "Ga", "Ga", "Ga", "Ga", "Ga", "O", "O", "O", "O", "O", "O", "O", "O", "O", "O", "O", "O", "O", "O", "O", "O", "O", "O", "O", "O", "O", "O", "O", "O", "O", "O", "O", "O", "O", "O", "O", "O", "O", "O", "O", "O", "In", "In", "In", "Al", "Al", "Al", "Al", "Al", "Al", "Al", "Al", "Al", "Al", "Al", "Al", "Ga", "Ga", "Ga", "Ga", "Ga", "Ga", "Ga", "Ga", "Ga"], "cell": [[14.720552, 0.0, 0.0], [0.0, 3.021, 0.0], [5.938777, 0.0, 27.639408]], "positions": [[3.312832, 0.0, 0.938666], [6.756199, 0.0, 5.526203], [10.181554, 0.0, 10.07198], [10.661004, 1.5105, 0.928375], [14.116475, 1.5105, 5.526203], [2.85088, 1.5105, 10.041018], [13.005331, 0.0, 0.917982], [1.757433, 0.0, 5.508906], [5.185942, 0.0, 10.085708], [5.693588, 1.5105, 0.930685], [9.117709, 1.5105, 5.508906], [12.524498, 1.5105, 10.045994], [8.26434, 0.0, 1.139537], [11.699181, 0.0, 5.720987], [15.144523, 0.0, 10.306958], [0.883225, 1.5105, 1.155783], [4.338905, 1.5105, 5.720987], [7.76577, 1.5105, 10.268166], [9.896688, 0.0, 3.377409], [13.336181, 0.0, 7.948648], [17.024541, 0.0, 12.427551], [2.535982, 1.5105, 3.385371], [5.975905, 1.5105, 7.948648], [9.388978, 1.5105, 12.484962], [5.107302, 0.0, 3.595815], [8.557377, 0.0, 8.160729], [11.867742, 0.0, 12.800027], [12.467368, 1.5105, 3.595138], [15.917653, 1.5105, 8.160729], [4.779448, 1.5105, 12.740881], [14.830212, 0.0, 3.576358], [3.558611, 0.0, 8.143432], [7.072828, 0.0, 12.716156], [7.47841, 1.5105, 3.578399], [10.918887, 1.5105, 8.143432], [14.143058, 1.5105, 12.64141], [5.011129, 0.0, -0.004955], [8.441023, 0.0, 4.570736], [11.859512, 0.0, 9.105887], [12.328357, 1.5105, -0.03606], [1.080747, 1.5105, 4.570736], [4.52072, 1.5105, 9.100722], [13.151309, 0.0, 4.526794], [16.594339, 0.0, 9.098899], [5.423881, 0.0, 13.689758], [5.788254, 1.5105, 4.526839], [9.234063, 1.5105, 9.098899], [12.497148, 1.5105, 13.745134], [14.686905, 0.0, 1.692043], [3.433007, 0.0, 6.273101], [6.875415, 0.0, 10.852243], [7.365817, 1.5105, 1.700632], [10.793283, 1.5105, 6.273101], [14.191671, 1.5105, 10.784446], [3.431649, 0.0, 2.811612], [6.881803, 0.0, 7.396533], [10.269296, 0.0, 11.936865], [10.79798, 1.5105, 2.804569], [14.242079, 1.5105, 7.396533], [3.173269, 1.5105, 11.873216], [13.406962, 0.0, 14.739087], [16.846756, 0.0, 19.367987], [5.587453, 0.0, 24.036339], [6.367864, 1.5105, 14.648257], [9.793372, 1.5105, 19.257947], [13.226736, 1.5105, 23.958593], [8.698439, 0.0, 14.684623], [12.111459, 0.0, 19.307979], [15.570039, 0.0, 23.943657], [16.064804, 1.5105, 14.860929], [4.804036, 1.5105, 19.515991], [8.292888, 1.5105, 24.19037], [3.972699, 0.0, 14.896208], [7.417007, 0.0, 19.520069], [10.865651, 0.0, 24.155938], [11.058226, 1.5105, 14.949688], [14.489034, 1.5105, 19.588882], [17.944751, 1.5105, 24.252575], [5.741593, 0.0, 17.040165], [9.1825, 0.0, 21.671177], [12.399531, 0.0, 26.416879], [12.815211, 1.5105, 17.13381], [16.259815, 1.5105, 21.783295], [19.72399, 1.5105, 26.457611], [15.293547, 0.0, 17.439627], [18.730314, 0.0, 22.089336], [7.568574, 0.0, 26.675126], [8.212851, 1.5105, 17.357079], [11.644357, 1.5105, 22.004588], [14.960316, 1.5105, 26.641588], [10.484983, 0.0, 17.290805], [13.921286, 0.0, 21.934106], [17.296023, 0.0, 26.578097], [17.633895, 1.5105, 17.285134], [6.364564, 1.5105, 21.93514], [10.00679, 1.5105, 26.649509], [15.314231, 0.0, 13.654654], [4.056421, 0.0, 18.312666], [7.520774, 0.0, 22.991291], [8.026128, 1.5105, 13.711869], [11.437458, 1.5105, 18.315969], [14.88608, 1.5105, 22.996785], [8.85839, 0.0, 18.304669], [12.299995, 0.0, 22.944733], [15.642246, 0.0, 27.574645], [15.931553, 1.5105, 18.373325], [19.373149, 1.5105, 23.017257], [2.330178, 1.5105, -0.058301], [10.289643, 0.0, 15.490191], [13.711199, 0.0, 20.119929], [17.152222, 0.0, 24.759192], [17.777814, 1.5105, 15.43469], [6.519411, 1.5105, 20.081073], [10.011782, 1.5105, 24.778932], [13.684426, 0.0, 16.583933], [17.120856, 0.0, 21.216151], [5.888806, 0.0, 25.890418], [6.614404, 1.5105, 16.490766], [10.055637, 1.5105, 21.106155], [13.30543, 1.5105, 25.842002]]}}, "run_times": ["r²SCAN relaxation of a strained layer in the DFT code, 2 runs (20 atoms): 20 to 53 s each on 16 vCPUs (AMD EPYC, Intel Xeon).", "r²SCAN bands and permittivity of a strained layer in the DFT code, 2 runs (20 atoms): 45 to 71 s each on 16 vCPUs (AMD EPYC, Intel Xeon).", "r²SCAN, HSE06, dielectric-dependent hybrid and spin–orbit levels of a strained layer in the DFT code, 2 runs (20 atoms): 28 to 49 s each on 16 vCPUs (AMD EPYC).", "r²SCAN relaxation of the superlattice (120 atoms): 76 s on 16 vCPUs (Intel Xeon)."]}